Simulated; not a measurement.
{"formula": "Zr5GeSb3", "space_group": "P6_3/mcm", "property": "electric field gradients and quadrupole couplings", "method": {"name": "r²SCAN", "program": "dft", "known_error": "In our tests on 74 crystals, 83 quadrupole couplings of various elements lay typically 10% from the measured ones, and within 25% four times in five, though small ones can be far off."}, "notes": ["The gradients are for atoms at rest. Vzz is the tensor's principal value of largest size. A coupling is the size of eQVzz/h, for the isotope's tabulated quadrupole moment Q (Stone, IAEA, INDC(NDS)-0833, 2021). A site's number counts its element's sites in the structure's order.", "Spin–orbit coupling is left out, which can move the gradients at and beside Sb. In our tests it moved some heavy elements' by next to nothing, and Bi's in Bi₂Se₃ by over half."], "caution": "Some of these results are doubtful; see the notes after them.", "structure": {"cell": {"a": 8.666, "c": 5.867}, "sites": [["Zr", "4d", "1/3", "2/3", 0], ["Zr", "6g", 0.2643, 0, 0.25], ["Ge", "2b", 0, 0, 0], ["Sb", "6g", 0.6057, 0, 0.25]], "relaxed_in": "r²SCAN", "starting_structure": "a calculated one from the Materials Project"}, "values": {"sites": {"Zr1": {"Vzz_1e21_V_per_m2": -2.06, "asymmetry": 0.0, "isotope": "91Zr", "quadrupole_coupling_size_MHz": 8.76, "highest_NQR_line_MHz": 2.63}, "Zr2": {"Vzz_1e21_V_per_m2": -3.82, "asymmetry": 0.58, "isotope": "91Zr", "quadrupole_coupling_size_MHz": 16.3, "highest_NQR_line_MHz": 4.62}, "Ge": {"Vzz_1e21_V_per_m2": 10.8, "asymmetry": 0.0, "isotope": "73Ge", "quadrupole_coupling_size_MHz": 51.3, "highest_NQR_line_MHz": 8.54}, "Sb": {"Vzz_1e21_V_per_m2": 7.2, "asymmetry": 0.67, "Vzz_axis": "along c", "isotope": "121Sb", "quadrupole_coupling_size_MHz": 94.6, "highest_NQR_line_MHz": 26.4}}}, "ground_state": {"method": "r²SCAN", "program": "dft", "energy_above_hull_meV_per_atom": 0, "magnetic_order": "none"}, "notes_on_the_results": {"notes": ["By Löwdin's projections, Sb's p orbital along the axis of Vzz holds 1.19 electrons, and the two across it 1.23 each on average. These counts move charge from anions to cations, so they compare only between sites with like neighbours, and to about 0.03 electron. In our tests an imbalance of under 0.2 electron followed the gradient poorly.", "At Zr1, Zr2 and Ge, a coarser mesh of k-points may change the gradient by up to a quarter, or by 0.04 × 10²¹ V/m² where it is small."]}, "run_times": {"this_property": ["r²SCAN single point with electric field gradients, 2 runs (18 atoms): 9 s (324 k-points) and 14 s (704 k-points) on 16 vCPUs (AMD EPYC).", "r²SCAN single point (18 atoms, 324 k-points): 16 s on 16 vCPUs (AMD EPYC).", "Together these used 10 vCPU-minutes."]}}